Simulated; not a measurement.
{"series": "Crystals of M(C13H28N3)(C5H5)2 (C13H28N3 is CC(C)N=C([N-]C(C)C)N(C(C)C)C(C)C; C5H5 is c1cc[cH-]c1)", "what_changes": "the metal M, or the crystal's form", "about": "These values are gathered from the members' own records, and the series may have further members that aren't given here. A pair of members is compared in the methods that have both. The methods disagree on it if two put it in opposite orders, each by more than any stated margin, and it's otherwise too close to tell if one is within that margin. Signs are counted likewise. A percentage is null where the mean size is within the margin. Agreement between methods doesn't show that they're right.", "quantities": [{"quantity": "the static energy of sublimation, in kJ/mol", "methods_and_checks": ["Plane-wave PAW DFT in VASP 6.6.1, at 520 eV, without spin–orbit coupling. rev-vdW-DF2 relaxed the crystal, with its cell and in its starting symmetry unless a mode at Γ proved clearly unstable, and the free molecule. r²SCAN-D4, r²SCAN+rVV10 and, in all but the dearest crystals, PBE0-D4 are single points on those structures. The compound is taken to stay this crystal and to evaporate whole: melting, other crystal forms, the loss of a ligand and decomposition weren't calculated, so a value doesn't show that it can be sublimed. In a check against measurements, rev-vdW-DF2 met our marks for enthalpies and temperatures, but missed our mark for changes between like compounds. They're mostly halides, carbonyls, cyclopentadienyls and β-diketonates, with no amide or alkoxide. Some vibrations, single points and gases' shapes were redone after its first scores. On 69 measured crystals the enthalpy's mean error was 13% in rev-vdW-DF2, 13% in r²SCAN-D4, 19% in r²SCAN+rVV10 and 11% in PBE0-D4, with biases of +8%, +3%, +17% and +3%. Part of that is the measurements', as two of one compound differ by 13% on average, in the 39 that have several. In rev-vdW-DF2 the change between 92 like pairs was off by 14 kJ/mol (81% of its mean size), with the right sign in 40 of the 53 changes of 10 kJ/mol or more. On 29, the kelvins at which a measured pressure is reached were off by 8%, 12%, 8% and 12%, in that order of methods, and the pressures by a mean 1.0, 1.6, 1.0 and 1.7 powers of ten. For the 16 metal-organics, hypothetical packings included, log10 of the calculated pressure over the measured one averaged +1.2, +1.9, +0.1 and +2.4, and 9 M(acac)3's entropies of sublimation were 12 to 20% too high, which r²SCAN+rVV10's high enthalpies offset. Hypothetical packings were off by 24% in 25 enthalpies and 15% in 6 temperatures, in rev-vdW-DF2. The worst temperature, ZrBr4's, was off by -44%."], "members": [{"member": "Sc(C13H28N3)(C5H5)2 in P2_1/c, hypothetical, packed as its analogue in COD 4063067", "rev-vdW-DF2": 143.1, "r²SCAN-D4": 123.7, "r²SCAN+rVV10": 147.1, "PBE0-D4": 117.4}, {"member": "Ti(C13H28N3)(C5H5)2 in P2_1/c, COD 4314924", "rev-vdW-DF2": 144.5, "r²SCAN-D4": 123.1, "r²SCAN+rVV10": 148.6, "PBE0-D4": 115.0}, {"member": "Y(C13H28N3)(C5H5)2 in P2_1/c, COD 4063067", "rev-vdW-DF2": 143.1, "r²SCAN-D4": 123.1, "r²SCAN+rVV10": 147.2, "PBE0-D4": 117.5}, {"member": "La(C13H28N3)(C5H5)2 in P2_1/c, hypothetical, packed as its analogue in COD 4063067", "rev-vdW-DF2": 143.8, "r²SCAN-D4": 125.1, "r²SCAN+rVV10": 147.9, "PBE0-D4": 121.1}, {"member": "Gd(C13H28N3)(C5H5)2 in P2_1/c, hypothetical, packed as its analogue in COD 4063067", "rev-vdW-DF2": 143.4, "r²SCAN-D4": 123.9, "r²SCAN+rVV10": 147.4, "PBE0-D4": 118.9}, {"member": "Lu(C13H28N3)(C5H5)2 in P2_1/c, hypothetical, packed as its analogue in COD 4063067", "rev-vdW-DF2": 144.1, "r²SCAN-D4": 123.1, "r²SCAN+rVV10": 148.2, "PBE0-D4": 116.9}], "agreement": {"margin": 2.0, "all methods": {"on_each_member's_sign": {"agree": 6, "disagree": 0}, "on_each_pair's_order": {"agree": 0, "disagree": 0, "too_close_to_tell": 15}}, "r²SCAN-D4 against rev-vdW-DF2": {"on_each_member's_sign": {"agree": 6, "disagree": 0}, "on_each_pair's_order": {"agree": 0, "disagree": 0, "too_close_to_tell": 15}, "mean_difference": -20.0, "mean_absolute_difference_as_percent_of_the_mean_size": 13.9, "mean_absolute_difference_in_changes_between_members_as_percent_of_their_mean_size": null}, "r²SCAN+rVV10 against rev-vdW-DF2": {"on_each_member's_sign": {"agree": 6, "disagree": 0}, "on_each_pair's_order": {"agree": 0, "disagree": 0, "too_close_to_tell": 15}, "mean_difference": 4.07, "mean_absolute_difference_as_percent_of_the_mean_size": 2.8, "mean_absolute_difference_in_changes_between_members_as_percent_of_their_mean_size": null}, "PBE0-D4 against rev-vdW-DF2": {"on_each_member's_sign": {"agree": 6, "disagree": 0}, "on_each_pair's_order": {"agree": 0, "disagree": 0, "too_close_to_tell": 15}, "mean_difference": -25.9, "mean_absolute_difference_as_percent_of_the_mean_size": 18.0, "mean_absolute_difference_in_changes_between_members_as_percent_of_their_mean_size": null}}}]}